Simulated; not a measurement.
{"formula": "ScCrAl5", "space_group": "P4/mmm", "property": "magnetic ground state among collinear orders", "method": {"name": "r²SCAN", "program": "dft", "known_error": "On metals of V to Ni other than oxides and halides in our tests, it told rightly whether a magnet has a net moment or is an antiferromagnet in 82 of 96, made strong magnets' net moments 14% too large on average, and gave moments to 13 of 22 that have no magnetic order. Its competing phases and elements may have used any of our builds. Put on one zero, their energies agreed within 0.13 meV per atom in nine of ten, but about one magnetic run in fifty ended in another state."}, "notes": ["The moments are spins alone, and a site's is that within a sphere whose radius is about 0.4 of its atom's shortest bond.", "r²SCAN puts the magnetic metals Cr, Fe and Co too low in energy beside many of their compounds, so one that has been made can seem unstable, most of all where that element is among its competing phases.", "Plain r²SCAN's moments in the antiferromagnetic metals that we tested were about right where the measured ones are large, but 1 to 2 μB too high where those are about 2 μB or less. Plain r²SCAN also gives moments, small or large, to many metals that have no magnetic order."], "caution": "Some of these results are doubtful; see the notes after them.", "values": {"magnetic_order": "antiferromagnetic", "kind_of_order_is_decided_in_this_method": true, "net_moment_μB_per_formula_unit": 0.0, "site_moments_μB": {"Cr": [2.77, -2.77]}, "list_of_orders": [{"order": "parallel spins", "energy_meV_per_magnetic_atom": 0}, {"order": "the ground state's order (spins opposed in none of the Cr–Cr pairs at 4.23 Å and all at 6.76 Å)", "energy_meV_per_magnetic_atom": 12.5}, {"order": "spins opposed in 1/4 of the Cr–Cr pairs at 4.23 Å and none at 6.76 Å", "energy_meV_per_magnetic_atom": 91}, {"order": "spins opposed in half of the Cr–Cr pairs at 4.23 Å and all at 6.76 Å", "energy_meV_per_magnetic_atom": 190}, {"order": "spins opposed in all of the Cr–Cr pairs at 4.23 Å and none at 6.76 Å", "energy_meV_per_magnetic_atom": 355}]}, "structure": {"cell": {"a": 4.289, "c": 6.613}, "sites": [["Sc", "1a", 0, 0, 0], ["Cr", "1b", 0, 0, 0.5], ["Al", "1c", 0.5, 0.5, 0], ["Al", "4i", 0, 0.5, 0.2919]], "relaxed_in": "r²SCAN", "starting_structure": "a calculated one from the Alexandria database"}, "ground_state": {"method": "r²SCAN", "program": "dft", "energy_above_hull_meV_per_atom": 109}, "notes_on_the_results": {"notes": ["By their coarse meshes of k-points, the list's energies can be several meV off.", "Spins are parallel out to 6.07 Å, and opposed in all of the Cr–Cr pairs at 6.61 Å and in all at 7.88 Å. The spins form alternating (001) layers, 6.6 Å apart.", "This is the lowest state found from eight collinear starts. The list's distances and energies, per Cr, are from rougher runs with fewer k-points, on the structure relaxed from parallel spins. With the two compared states relaxed and with the full k-points, this state lies 7.2 meV per Cr below parallel spins. The list leaves out further states, from +206 up.", "This order ends lower than in the list, after a relaxation that strains the crystal by up to 2.3%."]}}